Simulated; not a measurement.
{"formula": "FePuF5", "space_group": "C2/c", "property": "refractive index and optical absorption", "method": {"name": "r²SCAN+U by independent particles, moved to HSE06's gap, without excitons, local fields, phonons or spin–orbit coupling", "program": "dft", "known_error": "We have no test on magnets, and in our tests on 54 other crystals with direct gaps over 1.2 eV, it missed the refractive index measured below the gap by 3% on average."}, "notes": ["Spin–orbit coupling, which is left out, splits a partly filled f shell, and may change the gap and this spectrum markedly.", "The onsets share the error of HSE06's gap. We have no test on such magnets, and in our tests on four magnetic dioxides of actinides HSE06 missed the measured gap by 0.3 eV on average.", "The remaining notes are on the crystal's structure and ground state.", "A partly filled 5f shell has several states in r²SCAN, and a calculation can end in one that is up to 0.1 eV per atom above the lowest, with another gap and another ranking of the magnetic orders.", "r²SCAN puts the filled 5f levels of plutonium too high and the empty ones too low, so the real gap may be much wider than r²SCAN's, as it was by 1.5 to 2 eV in our tests of three dioxides.", "With spin–orbit coupling a gap in r²SCAN+U is usually too narrow, so it needn't be nearer the real one than the gap without.", "r²SCAN+U can choose the wrong magnetic order, or give one to a crystal that really has none."], "caution": "Some of these results are doubtful; see the notes after them.", "values": {"refractive_index_at_long_wavelengths": 1.51, "electronic_permittivity": 2.28, "refractive_index_at_589_nm": 1.52, "refractive_index_at_589_nm_by_polarisation": {"along b": 1.51, "at 4° from c": 1.52, "nearly perpendicular to the bc plane": 1.54}, "birefringence_at_long_wavelengths": 0.028, "birefringence_at_589_nm": 0.03, "abbe_number": 61, "onset_of_direct_absorption_at_1_per_μm_eV": 4.23, "onset_above_band_gap_eV": 0.81, "onset_of_direct_absorption_at_10_per_μm_eV": 6.52, "direct_absorption_at_589_nm_per_μm": 0, "efficiency_of_an_ideal_solar_cell_0.5_μm_thick_by_direct_absorption_percent": 0.1}, "structure": {"cell": {"a": 9.318, "b": 6.837, "c": 7.925, "beta": 115.25}, "sites": [["Fe", "4a", 0, 0, 0], ["Pu", "4e", 0, 0.4524, 0.25], ["F", "4e", 0, 0.1055, 0.25], ["F", "8f", 0.0135, 0.3114, 0.9736], ["F", "8f", 0.2336, 0.0256, 0.6232]], "relaxed_in": "r²SCAN+U (U = 2.5 eV on Fe)", "starting_structure": "a calculated one from the Alexandria database"}, "ground_state": {"method": "r²SCAN+U", "program": "dft", "energy_above_hull_meV_per_atom": 92, "magnetic_order": "antiferromagnetic"}, "notes_on_the_results": {"notes": ["Every transition is moved up by 2.18 eV, which makes the least direct gap 3.42 eV, as in HSE06. That is also its band gap.", "The transition across r²SCAN+U's least direct gap is forbidden or nearly so: its Kane energy 2|p|²/m is under 0.01 eV. No transition at that point up to 3.0 eV higher has a mean Kane energy of 1 eV.", "Direct absorption that is under 1 per μm, but can still matter in a thick piece, begins at the least direct gap of 3.42 eV.", "Some polarisation reaches 1 per μm at 4.21 eV, and each has done so by 5.36 eV. But they don't all reach it at once until 6.14 eV.", "Up to 10 eV, the mean ε₂, smoothed by 0.1 eV, has a peak of 1.5 at 6.9 eV.", "The shift exceeds the gap that it corrects, so the strength of the absorption near the edge is uncertain. Where that absorption is strong, the index is uncertain too, even at long wavelengths. In a magnet one shift for all transitions is crude, and those within an ion's own shell, which colour many such crystals, are missing. With Pu, spin–orbit coupling could lower the edge by anything from almost nothing to about 1.2 eV, and no value from this spectrum is corrected for that. If p, d or f levels of Pu form a band edge, spin–orbit coupling mixes them, which can brighten a weak or forbidden transition, though not one that parity forbids, and can shrink the spread between polarisations. r²SCAN+U misplaces the f levels of Pu, so the transitions from or to them are unreliable.", "The remaining notes are on the crystal's structure and ground state.", "The ground state's moments on plutonium are the spins alone, without the orbital moments that spin–orbit coupling brings. The real moments on plutonium, and their order, may be quite different, or they may vanish.", "The ground state's band edges weren't searched for again with spin–orbit coupling, so its gap with that may be too wide."]}, "run_times": {"this_property": ["HSE06 single point with band energies, 2 runs (28 atoms, 18 k-points, bands at 8 k-points, spin-polarised): 21 to 23 min each on 16 vCPUs (Intel Xeon).", "PBEsol+U single point, 2 runs (28 atoms, 8 k-points, spin-polarised): 48 s to 3.1 min each on 4 vCPUs (Intel Xeon).", "PBEsol+U search for the lowest filling of the orbitals (28 atoms, 8 k-points, spin-polarised, light settings): 7.2 min on 4 vCPUs (Intel Xeon).", "r²SCAN+U single point with independent-particle optics, 2 runs (28 atoms, 96 k-points, spin-polarised): 4.4 min (1 k-point for the optics, 106 empty bands) and 74 min (161 empty bands, k·p interpolation between the k-points) on 16 vCPUs (Intel Xeon).", "Together these used 33 vCPU-hours."]}}